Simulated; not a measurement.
{"formula": "CaPdGaGe2", "space_group": "I4mm", "property": "optical response and colour of a metal", "method": {"name": "r²SCAN", "program": "dft", "known_error": "In our tests on 21 metals, its reflectance near 633 nm missed the measured one by 4 percentage points in the median, but by 19 to 28 in copper, TiN and AuAl₂, and in an earlier test by 38 in VN."}, "notes": ["The spectrum is that of independent particles, without local fields or spin–orbit coupling. The free electrons' damping isn't calculated, but taken as 0.1 eV. The transitions between bands are smeared by 0.1 eV, and their lifetimes, which would smooth peaks and dips, are left out.", "A reflectance is a flat surface's at normal incidence, and the colour is that of its mirror reflection in daylight. They and ε are means over polarisations. The film is free-standing and has that mean ε, and the sunlight is AM1.5G. The sphere is far smaller than the wavelength, and a value for a range is a mean over photon energy. The dip is the lowest clear local minimum from 390 to 750 nm, and its place is only rough.", "The lowest plasmon is taken as the first energy at which ε₁ rises through zero with an ε₂ under 2, or under 5 if that zero is sharp. The strongest peak of energy loss can lie far higher. Over 8 eV ε₁ often grazes zero, so the plasmon can be many eV wide, and another zero could have counted. Its energy hasn't been tested against measurement."], "structure": {"cell": {"a": 4.392, "c": 10.239}, "sites": [["Ca", "2a", 0, 0, 0], ["Pd", "2a", 0, 0, 0.3641], ["Ga", "2a", 0, 0, 0.6025], ["Ge", "4b", 0, 0.5, 0.2495]], "relaxed_in": "r²SCAN", "starting_structure": "a calculated one from the Open Quantum Materials Database"}, "values": {"unscreened_plasma_energy_of_free_electrons_eV": 4.73, "least_unscreened_plasma_energy_over_polarisations_eV": 4.54, "polarisation_of_plasmon_and_onset": "along c", "lowest_plasmon_eV": 14.48, "interband_onset_eV": null, "reflectance_percent": {"450 nm": 49, "550 nm": 52, "633 nm": 70, "650 nm": 73}, "permittivity_at_633_nm": {"ε1": -11, "ε2": 9.7}, "dip_in_reflectance": {"wavelength_nm": 500, "reflectance_percent": 48}, "interband_ε2": {"0.5 eV": 147, "0.75 eV": 93, "1 eV": 57, "1.25 eV": 30, "1.5 eV": 18, "2 eV": 9.1, "3 eV": 13, "5 eV": 6.8}, "plasmonic_quality_−ε1/ε2_at_633_nm": 1.1, "colour_CIELAB": {"L*": 79, "a*": 10, "b*": 6, "C*": 12}, "sunlight_absorbed_by_an_opaque_piece_percent": 32, "daylight_through_a_10_nm_film_percent": 40, "width_of_hyperbolic_range_eV": 0.0, "absorption_of_a_small_sphere_in_water_um2_per_um3": {"400 to 700 nm": 20, "700 to 1350 nm": 3.6}, "mean_interband_ε2_from_800_to_2500_nm": 63}, "ground_state": {"method": "r²SCAN", "program": "dft", "energy_above_hull_meV_per_atom": 68, "magnetic_order": "none"}, "notes_on_the_results": {"notes": ["The free electrons' plasma energy is 4.73 eV (4.5 across c and 5.1 along c). The plasmon is given for light polarised along c, where the crystal conducts best. That polarisation's ε₁ first rises through zero at 1.29 eV, but with an ε₂ of 15 that is too damped to count as a plasmon. The lowest zero that is sharp, or has little loss, is the plasmon at 14.48 eV.", "Up to 8 eV, the mean ε₂ of the transitions between bands has local peaks of 147 at 0.5 eV and 14 at 3.3 eV. For light polarised along c, the ε₂ of the transitions between bands is already over 1 at 0.3 eV, the lowest energy that is looked at, so no onset is given. A clear window, in which it stays under 1 just above the plasmon, is looked for only where the plasmon lies under 5 eV.", "At 633 nm, by axis, ε is −14 + 8.5i across c and −5.2 + 12i along c. Depending on the polarisation, it reflects 77% across c and 56% along c, a contrast of 21 points.", "The absorption of a small sphere of it in water has no strong, clear peak between 0.5 and 5 eV, but rises to 80 μm² per μm³ by 5 eV. The sphere's plasmon needs ε₁ near −3.5 and a small ε₂.", "From 2.19 eV to 3.53 eV, ε₁ is negative for one polarisation and positive for another, and that is the widest of several such stretches. But to count as hyperbolic it has to be larger in size than ε₂ in both, and no such range is 0.05 eV wide. Within that stretch it comes nearest at 2.37 eV, where ε is −5.5 + 10i across c and 4.8 + 8.6i along c."]}, "run_times": {"this_property": ["r²SCAN single point with independent-particle optics (5 atoms, 600 k-points, 76 bands, k·p interpolation between the k-points): 45 s on 4 vCPUs (AMD EPYC)."]}}